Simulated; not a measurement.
{"formula": "C14H12BrClOS", "space_group": "P1", "property": "spin–orbit splittings at the band edges", "method": {"name": "r²SCAN with spin–orbit coupling", "program": "dft", "known_error": "In our tests on 11 semiconductors with no atom heavier than tellurium, r²SCAN's split-off energies were typically 5% under the measured ones (in Carrier and Wei, arXiv:cond-mat/0403409), while its gaps are usually too narrow, and its spin splittings have had only one test against measurement (Sakano et al., arXiv:1205.3005)."}, "notes": ["The bands, and so the gap, were made self-consistent with spin–orbit coupling, with no atom moved.", "Coordinates of k are in the reciprocal axes of the conventional cell.", "The remaining notes are on the crystal's structure and ground state.", "In a crystal of molecules, the gap in r²SCAN+rVV10 was typically 35 to 45% narrower than by G₀W₀ in our tests."], "values": {"r²SCAN_gap_without_the_coupling_eV": 3.64, "r²SCAN_gap_with_the_coupling_eV": 3.63, "valence_top_at": "zone-boundary point k = (0, 0.5, −0.5)", "conduction_bottom_at": "zone-boundary point k = (0.5, 0.5, 0.5)", "valence_spin_splitting_meV": 0, "valence_spin_splitting_coefficient_α_eV_Å": "under 0.05", "conduction_spin_splitting_meV": 0, "conduction_spin_splitting_coefficient_α_eV_Å": "under 0.05"}, "structure": {"cell": {"a": 9.007, "b": 9.684, "c": 9.858, "alpha": 84.13, "beta": 62.04, "gamma": 62.55}, "sites": [["C", "1a", 0, 0, 0], ["C", "1a", 0.0041, 0.5095, 0.8686], ["C", "1a", 0.0118, 0.5227, 0.0046], ["C", "1a", 0.0281, 0.8116, 0.4277], ["C", "1a", 0.053, 0.8366, 0.5643], ["C", "1a", 0.0663, 0.5371, 0.4108], ["C", "1a", 0.0951, 0.0148, 0.7298], ["C", "1a", 0.1406, 0.035, 0.9828], ["C", "1a", 0.1902, 0.4147, 0.0149], ["C", "1a", 0.2374, 0.0472, 0.7129], ["C", "1a", 0.2627, 0.0558, 0.8399], ["C", "1a", 0.3539, 0.447, 0.907], ["C", "1a", 0.5051, 0.1827, 0.1507], ["C", "1a", 0.5073, 0.1635, 0.2914], ["C", "1a", 0.5663, 0.2842, 0.0598], ["C", "1a", 0.5721, 0.2459, 0.3372], ["C", "1a", 0.6332, 0.365, 0.1056], ["C", "1a", 0.6354, 0.3465, 0.2462], ["C", "1a", 0.6727, 0.656, 0.5689], ["C", "1a", 0.688, 0.7295, 0.9775], ["C", "1a", 0.6919, 0.7409, 0.1153], ["C", "1a", 0.7516, 0.7571, 0.5347], ["C", "1a", 0.7909, 0.4945, 0.5237], ["C", "1a", 0.8438, 0.6126, 0.8546], ["C", "1a", 0.854, 0.6385, 0.1281], ["C", "1a", 0.9487, 0.6989, 0.4553], ["C", "1a", 0.977, 0.9895, 0.8727], ["C", "1a", 0.9878, 0.4351, 0.445], ["H", "1a", 0.0807, 0.3093, 0.4094], ["H", "1a", 0.1247, 0.4183, 0.7723], ["H", "1a", 0.1639, 0.7724, 0.3212], ["H", "1a", 0.1654, 0.4244, 0.1337], ["H", "1a", 0.2196, 0.4911, 0.3489], ["H", "1a", 0.2356, 0.2925, 0.9789], ["H", "1a", 0.329, 0.0646, 0.6005], ["H", "1a", 0.3655, 0.4603, 0.7915], ["H", "1a", 0.3758, 0.078, 0.8275], ["H", "1a", 0.4599, 0.1164, 0.1107], ["H", "1a", 0.4588, 0.0851, 0.3628], ["H", "1a", 0.5195, 0.7035, 0.6312], ["H", "1a", 0.5629, 0.81, 0.9665], ["H", "1a", 0.5682, 0.828, 0.2134], ["H", "1a", 0.6867, 0.4398, 0.0315], ["H", "1a", 0.6882, 0.4077, 0.2829], ["H", "1a", 0.6598, 0.8829, 0.5707], ["H", "1a", 0.7306, 0.4147, 0.5497], ["H", "1a", 0.8396, 0.6004, 0.7486], ["H", "1a", 0.8576, 0.648, 0.235], ["H", "1a", 0.8671, 0.9622, 0.8868], ["H", "1a", 0.9101, 0.9797, 0.1116], ["H", "1a", 0.928, 0.9261, 0.4167], ["H", "1a", 0.9335, 0.8461, 0.6756], ["O", "1a", 0.2361, 0.0087, 0.4257], ["O", "1a", 0.5967, 0.1429, 0.8244], ["S", "1a", 0.0593, 0.0227, 0.5647], ["S", "1a", 0.5919, 0.2895, 0.8678], ["Br", "1a", 0.2821, 0.6586, 0.5557], ["Br", "1a", 0.3279, 0.6408, 0.9785], ["Cl", "1a", 0.1664, 0.0482, 0.1442], ["Cl", "1a", 0.5783, 0.2182, 0.5122]], "relaxed_in": "r²SCAN+rVV10", "starting_structure": "a measured one from the Crystallography Open Database"}, "ground_state": {"method": "r²SCAN+rVV10", "program": "dft", "energy_above_hull_meV_per_atom": 208, "magnetic_order": "none"}, "notes_on_the_results": {"notes": ["Without the coupling, neither edge is a threefold level that lies clear of the other bands, so no split-off energy is given.", "Spins at the valence edge: the band's two branches lie within 1 meV of each other. Near the zone-boundary point k = (0, 0.5, −0.5) they have no splitting that is linear in k, or one with a coefficient under 0.05 eV Å. The fit gives about 0.018, which is too small to be resolved here.", "Spins at the conduction edge: the band's two branches lie within 1 meV of each other. Near the zone-boundary point k = (0.5, 0.5, 0.5) they have no splitting that is linear in k, or one with a coefficient under 0.05 eV Å. The fit gives about 0.007, which is too small to be resolved here."]}, "run_times": {"this_property": ["r²SCAN single point, 2 runs (60 atoms): 32 s (3×3×3 k-mesh) and 59 s (4×4×4 k-mesh) on 16 vCPUs (Intel Xeon).", "r²SCAN single point with band energies, 2 runs (60 atoms, 3×3×3 k-mesh): 75 s (bands at 68 k-points) and 84 s (bands at 106 k-points) on 16 vCPUs (Intel Xeon).", "r²SCAN+SOC single point with band energies (60 atoms, 3×3×3 k-mesh, with a search for the band edges over many further k-points): 4.2 min on 16 vCPUs (Intel Xeon).", "Together these used 2.2 vCPU-hours."]}}